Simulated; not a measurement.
{"formula": "Y7Fe2Se2", "space_group": "Imm2", "property": "relaxed structure and formation energy", "method": {"name": "r²SCAN", "program": "dft", "known_error": "On magnetic metals in our tests, it missed measured formation enthalpies by 0.08 eV per atom and volumes by 2% on average. Its competing phases and elements may have used any of our builds. Put on one zero, their energies agreed within 0.13 meV per atom in nine of ten, but about one magnetic run in fifty ended in another state."}, "notes": ["A learned potential took the relaxation's first steps, and DFT finished it. No distortion of lower symmetry was looked for, except any that an order of spins or orbitals brings, so the crystal may be unstable against one.", "The hull is built from a list of measured and predicted phases of these elements, in the same method. Most of those were relaxed by a learned potential and then loosely by DFT, which in a few left the potential's cell as it was.", "In our tests the cohesive energies of 22 transition metals missed by 0.4 eV per atom on average, and a compound carries its elements' errors in proportion.", "A label such as Y1 counts that element's sites, in the structure's order.", "Our list of phases has no other structure of this formula, so none was compared.", "r²SCAN can give a metal moments that are too large, or that the real one lacks, and can choose the wrong order."], "caution": "Some of these results are doubtful; see the notes after them.", "values": {"formation_energy_eV_per_atom": -0.664, "energy_above_hull_meV_per_atom": 75, "cohesive_energy_eV_per_atom": 4.59, "band_gap_eV": 0.0, "states_at_fermi_level_per_eV_per_atom": 0.42, "unenhanced_sommerfeld_coefficient_mJ_per_K2_per_mol_of_atoms": 0.99, "density_g_per_cm3": 5.32, "volume_Å3_per_atom": 25.29, "magnetic_order": "antiferromagnetic", "kind_of_order_is_decided_in_this_method": true, "net_moment_μB_per_formula_unit": 0.0, "dimensions_of_bonding": 3, "is_polar": true, "nearest_neighbours_Å": {"Y–Fe": 2.81, "Y–Se": 2.99}, "neighbours": {"Y1": "3 Se (2 at 3.03 and 1 at 3.21 Å), 8 Y (4 at 3.62 and 4 at 3.71 Å) and 2 Fe at 3.70 Å", "Y2": "2 Fe at 2.89 Å, 3 Se (1 at 2.99 and 2 at 3.08 Å) and 6 Y at 3.44 to 3.77 Å", "Y3": "3 Fe (2 at 2.81 and 1 at 3.02 Å), 1 Se at 3.08 Å and 8 Y at 3.44 to 3.62 Å", "Y4": "3 Fe (2 at 2.95 and 1 at 3.60 Å), 2 Se at 3.00 Å and 7 Y at 3.51 to 3.75 Å", "Fe": "9 Y (7 at 2.81 to 3.02 and 2 at 3.60 to 3.70 Å)", "Se1": "7 Y (2 at 2.99, 4 at 3.00 and 1 at 3.21 Å)", "Se2": "8 Y (2 at 3.03 and 6 at 3.08 Å)"}, "shortest_distances_of_other_pairs_Å": {"Fe–Fe": 3.93}, "lowest_mixture_of_other_formulas": [{"formula": "Y3Se2", "space_group": "R-3m", "share_of_atoms": 0.455, "formation_energy_eV_per_atom": -1.616, "structure_is_from": "Alexandria"}, {"formula": "Y", "share_of_atoms": 0.316}, {"formula": "Y6Fe23", "space_group": "Fm-3m", "share_of_atoms": 0.229, "formation_energy_eV_per_atom": -0.017, "structure_is_from": "the Materials Project"}], "energy_above_that_mixture_meV_per_atom": 75}, "structure": {"cell": {"a": 3.934, "b": 15.248, "c": 9.273}, "sites": [["Y", "2a", 0, 0, 0], ["Y", "4d", 0, 0.1235, 0.4031], ["Y", "4d", 0, 0.3139, 0.6174], ["Y", "4d", 0, 0.3625, 0.2472], ["Fe", "4d", 0, 0.2377, 0.9179], ["Se", "2a", 0, 0, 0.6537], ["Se", "2b", 0, 0.5, 0.748]], "relaxed_in": "r²SCAN", "before_relaxation": {"source": "a guess, made by putting other elements into a known structure and scaling its cell", "space_group": "Imm2", "cell": {"a": 3.843, "b": 15.225, "c": 9.28}, "sites": [["Y", "2a", 0, 0, 0], ["Y", "4d", 0, 0.1282, 0.4159], ["Y", "4d", 0, 0.3133, 0.6263], ["Y", "4d", 0, 0.358, 0.261], ["Fe", "4d", 0, 0.2364, 0.9275], ["Se", "2a", 0, 0, 0.6604], ["Se", "2b", 0, 0.5, 0.7601]]}}, "notes_on_the_results": {"notes": ["The states at the Fermi level are averaged over about 0.1 eV. Its bands overlap so little that this average may be what gives it most of them, so they and the Sommerfeld coefficient are only rough.", "Through its 1 to 3 Se, each Y shares a face with 0 to 1 Y, edges with 0 to 2 Y, and corners with 7 to 16 Y (Y–Se–Y 68 to 146°). That count leaves out Fe.", "The formation energy is relative to hcp Y (ferromagnetic in r²SCAN, unlike the real metal; the moments lower that metal by about 40 meV per Y atom), ferromagnetic bcc Fe and trigonal Se.", "Any gap is under 0.05 eV, as the valence and conduction bands touch or nearly do. They are at most 0.01 eV apart."]}, "run_times": {"relaxation_and_ground_state": ["The learned potential PET-OMat, first guess at the structure, which DFT may not use (11 atoms): 13 s on 4 vCPUs (AMD EPYC).", "r²SCAN single point, 2 runs (11 atoms): 22 s (192 k-points, light settings) and 44 s (40 k-points, spin-polarised) on 4 vCPUs (AMD EPYC).", "r²SCAN single point, 11 runs (spin-polarised): from 15 s (11 atoms, 192 k-points, light settings) to 3.9 min (22 atoms, 96 k-points, light settings) on 16 vCPUs (AMD EPYC), summing to 18 min.", "r²SCAN relaxation, 2 runs (spin-polarised, 6 steps): 48 s (11 atoms, 160 k-points) and 68 s (22 atoms, 72 k-points) on 16 vCPUs (AMD EPYC).", "r²SCAN single point with band energies (22 atoms, 180 k-points, bands at 108 k-points, spin-polarised): 2.2 min on 16 vCPUs (AMD EPYC).", "Together these used 5.9 vCPU-hours."]}}